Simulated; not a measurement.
{"formula": "Ca3MgIn4", "space_group": "P4/mmm", "property": "relaxed structure and formation energy", "method": {"name": "r²SCAN", "program": "dft", "known_error": "On alloys and other crystals with few anions or none in our tests, it missed measured formation enthalpies by 0.05 eV per atom and volumes by 1.5% on average. Its competing phases and elements may have used any of our builds. Put on one zero, their energies agreed within 0.13 meV per atom in nine of ten, but about one magnetic run in fifty ended in another state."}, "notes": ["A learned potential took the relaxation's first steps, and DFT finished it. No distortion of lower symmetry was looked for, except any that an order of spins or orbitals brings, so the crystal may be unstable against one.", "The hull is built from a list of measured and predicted phases of these elements, in the same method. Most of those were relaxed by a learned potential and then loosely by DFT, which in a few left the potential's cell as it was.", "The states at the Fermi level are averaged over about 0.1 eV.", "A label such as Ca1 counts that element's sites, in the structure's order.", "The formation energy is relative to fcc Ca, hcp Mg and tetragonal In.", "Our list of phases has no other structure of this formula, so none was compared."], "values": {"formation_energy_eV_per_atom": -0.474, "energy_above_hull_meV_per_atom": 52, "cohesive_energy_eV_per_atom": 2.67, "band_gap_eV": 0.0, "states_at_fermi_level_per_eV_per_atom": 0.35, "unenhanced_sommerfeld_coefficient_mJ_per_K2_per_mol_of_atoms": 0.84, "density_g_per_cm3": 4.69, "volume_Å3_per_atom": 26.74, "magnetic_order": "none", "dimensions_of_bonding": 3, "is_polar": false, "nearest_neighbours_Å": {"Mg–In": 3.1, "Ca–In": 3.27}, "neighbours": {"Ca1": "8 In at 3.27 Å and 4 Ca at 3.74 Å", "Ca2": "8 In (4 at 3.34 and 4 at 3.35 Å), 1 Mg at 3.68 Å and 4 Ca at 3.74 Å", "Mg": "8 In at 3.10 Å and 2 Ca at 3.68 Å", "In1": "8 Ca (4 at 3.27 and 4 at 3.34 Å)", "In2": "4 Mg at 3.10 Å, 1 In at 3.24 Å and 4 Ca at 3.35 Å"}, "shortest_distances_of_other_pairs_Å": {"Mg–Mg": 3.74}, "lowest_mixture_of_other_formulas": [{"formula": "CaIn2", "space_group": "P6_3/mmc", "share_of_atoms": 0.375, "formation_energy_eV_per_atom": -0.594, "structure_is_from": "the Materials Project"}, {"formula": "CaMgIn", "space_group": "P-62m", "share_of_atoms": 0.375, "formation_energy_eV_per_atom": -0.419, "structure_is_from": "OQMD"}, {"formula": "CaIn", "space_group": "I4/mmm", "share_of_atoms": 0.25, "formation_energy_eV_per_atom": -0.586, "structure_is_from": "the Materials Project"}], "energy_above_that_mixture_meV_per_atom": 52}, "structure": {"cell": {"a": 3.741, "c": 15.285}, "sites": [["Ca", "1a", 0, 0, 0], ["Ca", "2g", 0, 0, 0.2593], ["Mg", "1b", 0, 0, 0.5], ["In", "2h", 0.5, 0.5, 0.1256], ["In", "2h", 0.5, 0.5, 0.3939]], "relaxed_in": "r²SCAN", "before_relaxation": {"source": "a calculated one from the Alexandria database", "space_group": "P4/mmm", "cell": {"a": 3.78, "c": 15.257}, "sites": [["Ca", "1a", 0, 0, 0], ["Ca", "2g", 0, 0, 0.2569], ["Mg", "1b", 0, 0, 0.5], ["In", "2h", 0.5, 0.5, 0.1243], ["In", "2h", 0.5, 0.5, 0.3933]]}}, "notes_on_the_results": {"notes": ["The relaxed crystal is itself among the listed phases, one from Alexandria.", "No moments survive from a start with parallel spins."]}, "run_times": {"relaxation_and_ground_state": ["The learned potential PET-MAD, first guess at the structure, which DFT may not use (8 atoms): 12 s on 4 vCPUs (Intel Xeon).", "r²SCAN single point, 4 runs (8 atoms): from 10 s (196 k-points, light settings) to 28 s (392 k-points) on 4 vCPUs (Intel Xeon), summing to 67 s.", "r²SCAN relaxation (8 atoms, 196 k-points, 4 steps): 17 s on 4 vCPUs (Intel Xeon).", "r²SCAN relaxation (8 atoms, 392 k-points, 5 steps): 10 s on 16 vCPUs (Intel Xeon).", "r²SCAN single point with band energies (8 atoms, 256 k-points, bands at 123 k-points): 8 s on 16 vCPUs (Intel Xeon).", "Together these used 11 vCPU-minutes."]}}